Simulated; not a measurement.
{"formula": "IrGe", "space_group": "Pnma", "property": "relaxed structure and ground state", "method": {"name": "rev-vdW-DF2", "program": "VASP 6.6.1", "in_general": "The crystal is relaxed with density functional theory in VASP, a plane-wave PAW code, using rev-vdW-DF2, a nonlocal van der Waals functional, with spin. DFT starts from a learned potential's guess (PET-MAD or PET-OMat) where that lies near the starting structure, and from the starting structure too where the guess goes far. A few collinear magnetic orders are tried wherever a moment survives, and the relaxation keeps the starting symmetry unless such an order lowers it. All this is at 0 K, for perfectly ordered crystals, without zero-point energy, spin–orbit coupling or a Hubbard U. VASP gives the energies, forces and stresses, and our own optimiser moves the atoms and the cell, with the stress corrected for the finite cutoff."}, "values": {"volume_Å3_per_atom": 15.82, "density_g_per_cm3": 13.9, "formation_energy_eV_per_atom": -0.284, "band_gap_eV": 0.0, "magnetic_order": "none"}, "structure": {"cell": {"a": 5.581, "b": 3.609, "c": 6.284}, "sites": [["Ir", "4c", 0.0031, 0.25, 0.2091], ["Ge", "4c", 0.1945, 0.25, 0.5802]], "relaxed_in": "rev-vdW-DF2", "starting_structure": "a measured one from the Crystallography Open Database", "before_relaxation": {"space_group": "Pnma", "cell": {"a": 5.611, "b": 3.49, "c": 6.281}, "sites": [["Ir", "4c", 0.01, 0.25, 0.192], ["Ge", "4c", 0.185, 0.25, 0.59]]}}, "measured": ["Measured at an unlisted temperature: a = 5.611 Å, b = 3.490 Å and c = 6.281 Å (Wyckoff, Crystal Structures, volume 1, 1963; COD 9008933). The relaxed volume is 2.9% larger. In the measured cell, the relaxed fractional coordinates put every atom within 0.12 Å of its measured place."], "notes_on_the_results": {"notes": ["Relaxed IrGe: space group Pnma, 8 atoms in the primitive cell, 15.82 Å³ per atom, 13.90 g/cm³", "Neighbours: Ir has 6 Ge (3 at 2.50, 1 at 2.57 and 2 at 2.60 Å) and 4 Ir (2 at 2.84 and 2 at 3.19 Å). Ge has 6 Ir (3 at 2.50, 1 at 2.57 and 2 at 2.60 Å) [distorted trigonal prism]. The shortest Ge–Ge distance is 3.00 Å.", "Formation energy: −0.284 eV per atom, from fcc Ir (space group Fm-3m) and Ge (space group Fd-3m).", "Magnetism: no moments. No lower state came from starting with parallel spins.", "Band gap (rev-vdW-DF2): none, so it is a metal. The density of states at the Fermi level, averaged over about 0.1 eV, is 0.56 per eV per atom."]}, "run_times": {"this_calculation": ["VASP, rev-vdW-DF2 single point, 4 runs (8 atoms): from 43 s (54 k-points, spin-polarised, light settings) to 80 s (200 k-points, spin-polarised, light settings) on 16 vCPUs, summing to 4.1 min.", "The learned potential PET-OMat, finite-difference Hessian to precondition DFT's relaxation, 2 runs (8 atoms): 9 to 10 s each on 4 vCPUs (AMD EPYC).", "VASP, rev-vdW-DF2 relaxation, 2 runs (8 atoms): 3.4 min (168 k-points, 4 steps) and 4.2 min (360 k-points, 3 steps) on 16 vCPUs.", "VASP, rev-vdW-DF2 single point with band energies (8 atoms, 360 k-points, bands at 176 k-points): 2.6 min on 16 vCPUs (Intel Xeon).", "Together these used 3.8 vCPU-hours."]}}